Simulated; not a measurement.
{"material": "amorphous Sc₀.₈Si₀.₂O₁.₆ on monolayer WS₂", "family": "amorphous insulators on monolayer channels", "design": {"channel": "WS2", "host": "Sc", "guest": "Si", "share": 0.2, "nitrogen": 0}, "what": "one periodic stack of amorphous Sc₀.₈Si₀.₂O₁.₆ and monolayer WS₂, with two interfaces", "formula": "Sc36W12H8O76S24Si9", "method": "A stack is periodic, with one perfect trigonal prismatic sheet of 12 formula units between the two faces of a film of the insulator. The film was melted and quenched alone by the learned potential PET-MAD, with every mass set to 25 u, and four hydrogens on each face, which extra anions balance (two H₂O in an oxide). Restraints kept it within 21 Å, the anions apart, and each hydrogen on an anion near its face. That potential, with D3's dispersion, laid the sheet on the film and set the stack's height. Then r²SCAN+rVV10 relaxed its atoms for up to about eight steps at Γ, and r²SCAN at one other k-point lined up the sheet and the film's middle by the potentials at their atoms. The insulator's edges are medians over 6 cells of the glass alone, which PET-MAD quenched and r²SCAN relaxed. They are from PBE0 with 1/ε∞ of exact exchange, in one snapshot of PET-MAD's zero-point and 300 K vibrations. The sheet is cut from the 2H crystal, as r²SCAN+rVV10 relaxes that. Its edges are the free sheet's in HSE06, each moved as spin–orbit coupling moves r²SCAN's. The code is our DFT code, but for the crystal, the spin–orbit shifts and the glass's ε∞, which are VASP's.", "check_against_measurements": {"summary": "This method failed its check, against 20 barriers for holes by photoemission on MoS₂ and WS₂ of one or more layers. A change of insulator was 1.31 eV off (root mean square), where 0.5 was allowed and predicting no change gives 1.28. The values were 1.0 eV off, and the worst, one each of TiO₂ and ZnO, 2.5 eV. Three changes of channel on silica were 0.95 eV off, against 0.57. Six conduction edges by internal photoemission were from 0.4 eV too low to 1.4 eV too high. These figures are from before hydrogen was tethered to the anions in the melt. The channel's gap, which the barrier for electrons subtracts, is unchecked, as are the density, the permittivity and the bonds.", "properties": {}}, "caveats": ["The barriers rest on the dipoles of the film's faces, which the potential and the assumed amount of hydrogen set, and the standard errors leave that out. The potential feels no long-range field, and nothing keeps a film unpolarised. So a stack's barriers are for the film's middle, between faces whose own can differ by 2 eV. An insulator that is grown on a sheet may meet it quite differently, and its screening of the sheet's gap isn't included.", "A stack has a gap if r²SCAN gives it over 0.3 eV at its one k-point. The others are averaged in, and the mean is unsound if they are the majority.", "By our own rule, a cell is partly crystallised if its cations' strongest Bragg peak is over half a perfect crystal's. Glassy ones have 0.15 to 0.4 of it, and some lie between.", "The hybrid's gaps of these glasses can miss those of real films by about 2 eV either way. Silica's is 9.9 eV against a measured 8.9 (Afanas'ev and Stesmans, 2000).", "The quick quench leaves defects in some films, such as molecules of water, or silicon with under four anions."], "this_stack": {"electron_barrier_ev": 1.657, "hole_barrier_ev": 2.739, "r2scan_gap_at_one_k_point_ev": 2.478}, "mean_of_all_stacks": {"electron_barrier_ev": 2.26, "hole_barrier_ev": 2.135, "percent_with_a_gap": 100.0}, "partly_crystallised": false, "strongest_bragg_peak_of_the_cations": 0.258, "closest_pair_across_without_hydrogen": {"atoms": "S–O", "angstrom": 2.93}, "hydrogens_on_no_anion": 0, "oxygens_with_two_or_more_hydrogens": 0, "silicons_with_under_four_anions": 0, "quench_ps": 13.8, "structure_from_learned_potential": {"lattice_angstrom": [[10.97, 0.0, 0.0], [-5.485, 9.5, 0.0], [0.0, 0.0, 25.85]], "sites_fractional": [["W", 0.1808, 0.6767, 0.0587], ["S", 0.8472, 0.3424, 0.9986], ["S", 0.8484, 0.3435, 0.1196], ["W", 0.3478, 0.0089, 0.0596], ["S", 0.0137, 0.6757, 0.9985], ["S", 0.0143, 0.6756, 0.1194], ["W", 0.181, 0.1755, 0.0593], ["S", 0.8471, 0.8427, 0.9989], ["S", 0.8477, 0.8428, 0.1197], ["W", 0.3479, 0.5094, 0.0588], ["S", 0.0148, 0.1764, 0.9989], ["S", 0.0148, 0.1771, 0.1194], ["W", 0.5145, 0.843, 0.0597], ["S", 0.1809, 0.5094, 0.9986], ["S", 0.1825, 0.5115, 0.1182], ["W", 0.514, 0.3419, 0.0596], ["S", 0.1814, 0.0093, 0.9991], ["S", 0.1805, 0.009, 0.1197], ["W", 0.681, 0.6761, 0.0594], ["S", 0.3476, 0.3415, 0.9992], ["S", 0.3469, 0.3432, 0.1196], ["W", 0.8474, 0.0095, 0.0595], ["S", 0.5146, 0.6764, 0.9992], ["S", 0.5137, 0.6753, 0.1198], ["W", 0.6808, 0.1761, 0.0596], ["S", 0.3483, 0.8428, 0.9988], ["S", 0.3466, 0.8417, 0.1198], ["W", 0.8471, 0.509, 0.0591], ["S", 0.514, 0.1758, 0.9992], ["S", 0.5142, 0.1761, 0.1203], ["W", 0.014, 0.8423, 0.0592], ["S", 0.6795, 0.5088, 0.999], ["S", 0.6808, 0.5094, 0.1196], ["W", 0.014, 0.3432, 0.0589], ["S", 0.6809, 0.0095, 0.9992], ["S", 0.6814, 0.0101, 0.1202], ["O", 0.9652, 0.6441, 0.5212], ["Sc", 0.1448, 0.0341, 0.7908], ["O", 0.7044, 0.0798, 0.6151], ["O", 0.5971, 0.5306, 0.3048], ["O", 0.1387, 0.5881, 0.3122], ["O", 0.5249, 0.0914, 0.8256], ["O", 0.4515, 0.1097, 0.6397], ["O", 0.8834, 0.6125, 0.6463], ["O", 0.2664, 0.3101, 0.2754], ["O", 0.7571, 0.9777, 0.7065], ["Sc", 0.4212, 0.4182, 0.4529], ["Si", 0.846, 0.69, 0.5103], ["Sc", 0.5054, 0.2536, 0.7032], ["O", 0.8542, 0.8047, 0.3615], ["Sc", 0.9241, 0.5315, 0.4454], ["O", 0.5323, 0.403, 0.3959], ["O", 0.4038, 0.4169, 0.5294], ["O", 0.2088, 0.2806, 0.4568], ["O", 0.6786, 0.8749, 0.4219], ["Sc", 0.4023, 0.3776, 0.6135], ["O", 0.8106, 0.6489, 0.4488], ["O", 0.0731, 0.3939, 0.2166], ["O", 0.2071, 0.3867, 0.6058], ["Sc", 0.822, 0.97, 0.3526], ["Sc", 0.3136, 0.6157, 0.6353], ["O", 0.8411, 0.3204, 0.2678], ["O", 0.3569, 0.1268, 0.771], ["Si", 0.9759, 0.4613, 0.7849], ["Sc", 0.6677, 0.1489, 0.292], ["O", 0.7216, 0.3042, 0.6809], ["Sc", 0.471, 0.8857, 0.5309], ["O", 0.3518, 0.7256, 0.776], ["O", 0.1837, 0.8666, 0.8058], ["Si", 0.4268, 0.9479, 0.6635], ["O", 0.4903, 0.9918, 0.2527], ["Si", 0.1406, 0.1434, 0.4194], ["O", 0.3733, 0.49, 0.7902], ["O", 0.1323, 0.6271, 0.6282], ["O", 0.5032, 0.13, 0.4389], ["O", 0.9409, 0.8714, 0.821], ["O", 0.0224, 0.1035, 0.6403], ["O", 0.0072, 0.8462, 0.7266], ["Sc", 0.0087, 0.9772, 0.5825], ["O", 0.0966, 0.7488, 0.4203], ["Si", 0.6185, 0.1853, 0.4864], ["O", 0.1819, 0.0252, 0.4338], ["O", 0.3934, 0.671, 0.253], ["Sc", 0.4512, 0.3454, 0.3174], ["O", 0.0768, 0.1307, 0.742], ["Sc", 0.3153, 0.9389, 0.4303], ["O", 0.8232, 0.8362, 0.63], ["O", 0.5089, 0.5998, 0.6191], ["Sc", 0.2128, 0.4848, 0.2701], ["O", 0.9159, 0.8633, 0.5074], ["O", 0.4573, 0.2867, 0.8592], ["O", 0.0521, 0.4831, 0.4125], ["O", 0.9613, 0.2896, 0.679], ["Sc", 0.7573, 0.166, 0.7209], ["Sc", 0.3293, 0.0465, 0.5717], ["O", 0.8211, 0.4859, 0.3722], ["O", 0.2781, 0.8754, 0.6967], ["O", 0.157, 0.1815, 0.8451], ["Sc", 0.6663, 0.8897, 0.6385], ["O", 0.5458, 0.2304, 0.3187], ["O", 0.3423, 0.2907, 0.6807], ["Sc", 0.7183, 0.6122, 0.6236], ["Sc", 0.2091, 0.6647, 0.3804], ["O", 0.998, 0.5709, 0.7338], ["Sc", 0.9458, 0.3992, 0.3408], ["O", 0.6027, 0.3354, 0.7695], ["Sc", 0.1769, 0.2848, 0.5372], ["O", 0.6708, 0.0729, 0.496], ["Sc", 0.9307, 0.9692, 0.7013], ["O", 0.0884, 0.3365, 0.3276], ["O", 0.5892, 0.3959, 0.6259], ["O", 0.2198, 0.2077, 0.3639], ["O", 0.5304, 0.0402, 0.7162], ["O", 0.3413, 0.4952, 0.9075], ["O", 0.3467, 0.6747, 0.5516], ["O", 0.1277, 0.468, 0.7924], ["O", 0.4252, 0.6899, 0.3693], ["O", 0.6403, 0.8486, 0.5419], ["Sc", 0.9133, 0.2064, 0.6068], ["Si", 0.4932, 0.2243, 0.8099], ["Sc", 0.929, 0.4572, 0.6621], ["O", 0.2611, 0.5129, 0.7042], ["Sc", 0.7935, 0.9843, 0.4907], ["Sc", 0.9887, 0.7202, 0.794], ["Si", 0.51, 0.758, 0.423], ["O", 0.9463, 0.5461, 0.8295], ["O", 0.7397, 0.339, 0.4668], ["O", 0.8583, 0.2978, 0.7774], ["Sc", 0.3642, 0.9092, 0.7723], ["O", 0.3374, 0.8749, 0.3594], ["Sc", 0.4523, 0.8346, 0.3062], ["O", 0.2906, 0.9073, 0.5113], ["Sc", 0.1541, 0.2875, 0.6899], ["Sc", 0.0753, 0.7631, 0.6734], ["O", 0.7688, 0.2145, 0.362], ["Sc", 0.9811, 0.846, 0.4225], ["Sc", 0.34, 0.3771, 0.8519], ["O", 0.5341, 0.1799, 0.5392], ["O", 0.962, 0.1269, 0.5387], ["O", 0.968, 0.0543, 0.42], ["O", 0.371, 0.8942, 0.5986], ["Sc", 0.717, 0.5945, 0.3643], ["Sc", 0.5108, 0.6359, 0.5407], ["O", 0.9907, 0.0715, 0.3052], ["O", 0.7073, 0.6186, 0.5453], ["O", 0.2211, 0.1481, 0.5655], ["O", 0.4698, 0.8162, 0.6625], ["Sc", 0.6449, 0.2867, 0.3882], ["O", 0.1177, 0.8751, 0.6], ["O", 0.6583, 0.9561, 0.3131], ["O", 0.4195, 0.8176, 0.4531], ["Si", 0.1299, 0.2189, 0.3134], ["Si", 0.2864, 0.5593, 0.7666], ["O", 0.496, 0.6236, 0.4573], ["O", 0.8679, 0.356, 0.59], ["Sc", 0.1604, 0.7328, 0.5615], ["Sc", 0.6612, 0.2529, 0.6066], ["H", 0.9138, 0.3445, 0.2409], ["H", 0.0649, 0.3178, 0.1954], ["H", 0.46, 0.6842, 0.2261], ["H", 0.4185, 0.0053, 0.237], ["H", 0.6048, 0.1131, 0.8467], ["H", 0.3377, 0.5796, 0.9014], ["H", 0.9086, 0.8815, 0.8544], ["H", 0.0785, 0.194, 0.8362]]}, "structure_after_r2scan": {"lattice_angstrom": [[10.97, 0.0, 0.0], [-5.485, 9.5, 0.0], [0.0, 0.0, 25.85]], "sites_fractional": [["W", 0.2162, 0.713, 0.0545], ["S", 0.883, 0.3797, 0.9937], ["S", 0.8829, 0.3798, 0.1152], ["W", 0.3832, 0.0462, 0.0546], ["S", 0.0495, 0.7128, 0.9937], ["S", 0.0495, 0.7128, 0.1153], ["W", 0.2169, 0.2126, 0.0546], ["S", 0.8827, 0.8792, 0.9937], ["S", 0.8831, 0.8796, 0.1153], ["W", 0.3829, 0.5462, 0.0543], ["S", 0.05, 0.2132, 0.9939], ["S", 0.0496, 0.2123, 0.1147], ["W", 0.5497, 0.8795, 0.0549], ["S", 0.2162, 0.5467, 0.994], ["S", 0.2171, 0.5472, 0.1149], ["W", 0.5497, 0.3792, 0.0548], ["S", 0.2166, 0.0462, 0.9937], ["S", 0.2164, 0.0459, 0.1153], ["W", 0.7163, 0.7128, 0.0547], ["S", 0.3833, 0.379, 0.9942], ["S", 0.3829, 0.3796, 0.1154], ["W", 0.8826, 0.0458, 0.0545], ["S", 0.5497, 0.7131, 0.9942], ["S", 0.5493, 0.7124, 0.1156], ["W", 0.7165, 0.213, 0.0546], ["S", 0.3834, 0.8796, 0.9939], ["S", 0.3827, 0.8794, 0.1154], ["W", 0.8828, 0.5461, 0.0545], ["S", 0.5498, 0.2129, 0.9939], ["S", 0.5499, 0.2127, 0.1155], ["W", 0.0497, 0.8795, 0.0545], ["S", 0.7159, 0.546, 0.9939], ["S", 0.7165, 0.5461, 0.1154], ["W", 0.0498, 0.3803, 0.0545], ["S", 0.7159, 0.0459, 0.9939], ["S", 0.7166, 0.0465, 0.1154], ["O", 0.9526, 0.6295, 0.5215], ["Sc", 0.1443, 0.044, 0.7999], ["O", 0.6867, 0.059, 0.6164], ["O", 0.584, 0.5179, 0.306], ["O", 0.1296, 0.578, 0.313], ["O", 0.5123, 0.0823, 0.8272], ["O", 0.4401, 0.0973, 0.6408], ["O", 0.8732, 0.5939, 0.6445], ["O", 0.255, 0.2988, 0.276], ["O", 0.7474, 0.9665, 0.7088], ["Sc", 0.4102, 0.4038, 0.4543], ["Si", 0.8339, 0.6764, 0.5111], ["Sc", 0.4948, 0.2428, 0.7036], ["O", 0.8425, 0.7917, 0.3627], ["Sc", 0.912, 0.5182, 0.446], ["O", 0.5206, 0.3898, 0.3965], ["O", 0.392, 0.4031, 0.5308], ["O", 0.1973, 0.2667, 0.4589], ["O", 0.6673, 0.8625, 0.4231], ["Sc", 0.3918, 0.364, 0.6143], ["O", 0.7977, 0.6356, 0.4495], ["O", 0.0688, 0.3952, 0.2151], ["O", 0.1968, 0.3726, 0.6081], ["Sc", 0.811, 0.9578, 0.3535], ["Sc", 0.3014, 0.5995, 0.6362], ["O", 0.8329, 0.3104, 0.2677], ["O", 0.3502, 0.1246, 0.7727], ["Si", 0.969, 0.4565, 0.7855], ["Sc", 0.6588, 0.1373, 0.2921], ["O", 0.7116, 0.2897, 0.6813], ["Sc", 0.4598, 0.8711, 0.5328], ["O", 0.3392, 0.718, 0.776], ["O", 0.1725, 0.867, 0.8056], ["Si", 0.4137, 0.9352, 0.6646], ["O", 0.4771, 0.9801, 0.2552], ["Si", 0.1292, 0.1312, 0.4206], ["O", 0.3687, 0.4871, 0.7902], ["O", 0.1221, 0.6122, 0.6288], ["O", 0.492, 0.1171, 0.4398], ["O", 0.9411, 0.878, 0.8257], ["O", 0.0126, 0.0881, 0.6434], ["O", 0.9709, 0.81, 0.7263], ["Sc", 0.9963, 0.9615, 0.5848], ["O", 0.0853, 0.7356, 0.4211], ["Si", 0.6062, 0.1733, 0.4877], ["O", 0.1711, 0.0131, 0.4343], ["O", 0.391, 0.6573, 0.2564], ["Sc", 0.4392, 0.3321, 0.318], ["O", 0.0703, 0.1148, 0.7448], ["Sc", 0.3043, 0.9255, 0.4319], ["O", 0.8102, 0.8228, 0.6316], ["O", 0.4982, 0.5868, 0.6206], ["Sc", 0.204, 0.4751, 0.2704], ["O", 0.9051, 0.8494, 0.5088], ["O", 0.4572, 0.2873, 0.8596], ["O", 0.0399, 0.4699, 0.413], ["O", 0.9477, 0.2714, 0.6808], ["Sc", 0.7463, 0.1556, 0.7241], ["Sc", 0.317, 0.0329, 0.5728], ["O", 0.8098, 0.4739, 0.3729], ["O", 0.2646, 0.8682, 0.6977], ["O", 0.1606, 0.2002, 0.8497], ["Sc", 0.6509, 0.8717, 0.643], ["O", 0.5374, 0.22, 0.319], ["O", 0.3314, 0.2787, 0.682], ["Sc", 0.7086, 0.5989, 0.6256], ["Sc", 0.1985, 0.6522, 0.3817], ["O", 0.9934, 0.5596, 0.7328], ["Sc", 0.9352, 0.39, 0.3404], ["O", 0.5987, 0.3245, 0.7692], ["Sc", 0.164, 0.2709, 0.5392], ["O", 0.6582, 0.0607, 0.4981], ["Sc", 0.9193, 0.9531, 0.7045], ["O", 0.0784, 0.3271, 0.3277], ["O", 0.578, 0.3817, 0.6279], ["O", 0.208, 0.1978, 0.3651], ["O", 0.5183, 0.0276, 0.7174], ["O", 0.3723, 0.5332, 0.9036], ["O", 0.3384, 0.6612, 0.5534], ["O", 0.1198, 0.4617, 0.7952], ["O", 0.4146, 0.6774, 0.3708], ["O", 0.6297, 0.8343, 0.5413], ["Sc", 0.8963, 0.1837, 0.6093], ["Si", 0.4884, 0.2196, 0.8107], ["Sc", 0.9201, 0.4407, 0.6621], ["O", 0.2457, 0.4991, 0.7057], ["Sc", 0.7811, 0.9711, 0.4921], ["Sc", 0.9763, 0.7205, 0.7968], ["Si", 0.4992, 0.7449, 0.4245], ["O", 0.9378, 0.5433, 0.8288], ["O", 0.7278, 0.3265, 0.4676], ["O", 0.8519, 0.2924, 0.7786], ["Sc", 0.3516, 0.9026, 0.773], ["O", 0.3275, 0.8628, 0.3614], ["Sc", 0.4423, 0.8228, 0.3078], ["O", 0.2786, 0.8925, 0.513], ["Sc", 0.1431, 0.2727, 0.6918], ["Sc", 0.061, 0.742, 0.6764], ["O", 0.7594, 0.2037, 0.3618], ["Sc", 0.9703, 0.8332, 0.4231], ["Sc", 0.3509, 0.3912, 0.8547], ["O", 0.5211, 0.1701, 0.54], ["O", 0.9501, 0.1108, 0.5413], ["O", 0.9567, 0.0419, 0.4209], ["O", 0.3591, 0.8816, 0.6], ["Sc", 0.7042, 0.5818, 0.3654], ["Sc", 0.5016, 0.6228, 0.542], ["O", 0.9795, 0.061, 0.3064], ["O", 0.6965, 0.6051, 0.5469], ["O", 0.2101, 0.136, 0.568], ["O", 0.4535, 0.8012, 0.6647], ["Sc", 0.6334, 0.2731, 0.3886], ["O", 0.105, 0.86, 0.6014], ["O", 0.6482, 0.9453, 0.3141], ["O", 0.4085, 0.8039, 0.455], ["Si", 0.1189, 0.2086, 0.3142], ["Si", 0.2754, 0.5513, 0.7674], ["O", 0.4858, 0.6097, 0.4583], ["O", 0.8564, 0.3355, 0.591], ["Sc", 0.1462, 0.7199, 0.5629], ["Sc", 0.6494, 0.2375, 0.6076], ["H", 0.9047, 0.3379, 0.2402], ["H", 0.0633, 0.325, 0.1912], ["H", 0.4643, 0.665, 0.2338], ["H", 0.4042, 0.9969, 0.2428], ["H", 0.5707, 0.0929, 0.8565], ["H", 0.364, 0.6129, 0.8932], ["H", 0.8902, 0.8867, 0.8543], ["H", 0.0844, 0.2178, 0.842]]}, "definitions": "The barrier for holes is the channel's valence edge less the insulator's, and that for electrons is the insulator's conduction edge less the channel's. By our own rule, the glass's valence edge passes over one filled level for every 20 anions, which in oxides usually puts it 0.2 to 0.7 eV under the highest, and with nitrogen can put it further. Its conduction edge passes over up to as many empty levels that are spread over fewer than ten atoms.", "run_times": ["r²SCAN and HSE06 on the channel in our DFT code, 2 runs (3 to 12 atoms): 22 to 28 s each on 16 vCPUs (AMD EPYC, Intel Xeon).", "melt, quench and vibrations of the glass with PET-MAD, 6 runs (104 atoms): 2,207 to 3,698 s each on 4 vCPUs (AMD EPYC).", "r²SCAN relaxation of the glass in our DFT code, 6 runs (104 atoms): 106 to 353 s each on 16 vCPUs (AMD EPYC, Intel Xeon).", "levels of the glass in our DFT code, once with HSE06 and twice with dielectric-dependent PBE0, 6 runs (104 atoms): 241 to 476 s each on 16 vCPUs (AMD EPYC, Intel Xeon).", "melt and quench of the film with PET-MAD, 16 runs (129 atoms): 1,829 to 2,538 s each on 4 vCPUs (AMD EPYC).", "relaxation of the sheet on the film with PET-MAD and D3, 16 runs (165 atoms): 393 to 1,036 s each on 4 vCPUs (AMD EPYC).", "r²SCAN+rVV10 relaxation of the stack in our DFT code, 16 runs (165 atoms): 64 to 180 s each on 16 vCPUs (AMD EPYC, Intel Xeon)."]}